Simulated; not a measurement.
{"material": "amorphous Hf₇₇Si₁₅Zr₈ oxynitride with 22% N", "nominal_atomic_percent": {"Hf": 27.48, "N": 14.15, "O": 50.16, "Si": 5.35, "Zr": 2.86}, "how_its_cells_were_made": "The learned potential PET-MAD-S 1.6 cooled 6 melts of about 99 atoms (starting temperature 4300 to 4500 K) at 95 to 98 K/ps, with its pressure corrected to DFT's, to 45% of their starting temperature, and then to 300 K in a few ps. VASP, in r²SCAN+rVV10 without spin, then relaxed each glass's atoms and volume at 0 K. Springs kept the hot anions from pairing. So fast a quench leaves more disorder than a real glass has, and the composition may really crystallise or unmix.", "cell": "Number 1 of 6. One cell's values scatter about the glass's.", "atoms_in_the_cell": {"Hf": 27, "N": 14, "O": 49, "Si": 5, "Zr": 3}, "structure": {"method": "A learned potential's quench, last relaxed in r²SCAN+rVV10 by our DFT code.", "cubic_cell_side_angstrom": 11.146, "positions_angstrom": {"Hf": [[10.62, 5.73, 5.76], [3.12, 9.45, 6.46], [4.18, 1.8, 2.57], [7.07, 8.05, 2.09], [9.2, 1.66, 8.99], [4.78, 6.93, 8.36], [0.51, 3.95, 9.33], [9.03, 8.64, 4.58], [9.78, 5.83, 2.75], [2.82, 9.44, 3.1], [2.28, 5.53, 2.96], [5.16, 10.46, 0.86], [6.81, 1.6, 6.04], [3.38, 1.64, 10.57], [1.68, 2.86, 5.48], [3.35, 3.26, 8.09], [9.58, 2.6, 3.52], [4.16, 7.25, 0.51], [7.08, 4.32, 1.76], [5.84, 10.6, 3.98], [4.78, 3.67, 4.68], [7.22, 5.28, 6.84], [0.7, 0.86, 1.0], [9.03, 10.57, 2.11], [0.44, 0.02, 4.45], [2.55, 5.75, 6.36], [6.81, 8.85, 6.65]], "N": [[6.94, 8.47, 4.27], [7.78, 6.12, 2.14], [4.24, 10.91, 2.64], [6.94, 10.43, 2.1], [1.5, 3.94, 7.34], [6.02, 6.9, 6.4], [10.18, 7.03, 4.36], [5.32, 1.49, 4.43], [9.03, 3.65, 1.74], [4.32, 9.27, 4.73], [6.08, 8.58, 0.13], [9.75, 10.48, 4.1], [3.86, 5.53, 4.72], [3.25, 7.58, 7.03]], "O": [[6.45, 3.77, 5.82], [0.07, 8.59, 9.84], [8.63, 8.99, 10.31], [1.62, 9.69, 7.85], [3.61, 2.86, 6.15], [2.91, 3.11, 3.68], [10.41, 10.39, 0.49], [6.86, 10.74, 5.82], [6.65, 7.97, 8.68], [5.0, 1.44, 0.75], [3.31, 7.64, 9.72], [3.29, 5.67, 1.29], [2.53, 7.46, 3.32], [2.97, 1.28, 8.44], [1.6, 0.41, 10.4], [4.52, 11.06, 9.99], [6.85, 10.44, 9.17], [8.7, 1.59, 10.97], [0.88, 5.86, 9.46], [4.73, 3.21, 9.7], [3.47, 9.07, 1.08], [5.19, 7.31, 2.42], [0.79, 6.77, 6.9], [2.26, 3.27, 9.92], [5.05, 5.9, 10.27], [1.72, 9.7, 4.94], [1.22, 4.88, 4.9], [2.5, 1.79, 1.27], [6.81, 4.07, 11.04], [3.97, 5.18, 7.76], [10.14, 1.17, 2.15], [9.57, 3.67, 9.9], [8.12, 1.88, 4.47], [0.48, 5.51, 2.14], [4.86, 9.84, 7.6], [10.14, 10.9, 9.05], [6.5, 4.9, 8.57], [9.05, 8.57, 2.31], [0.03, 2.65, 0.26], [8.21, 2.07, 7.42], [8.7, 8.64, 6.55], [5.62, 1.24, 7.77], [9.72, 4.47, 4.27], [1.32, 10.84, 2.65], [5.46, 3.62, 2.74], [0.24, 2.09, 4.27], [1.29, 0.92, 6.24], [9.13, 5.38, 6.98], [11.05, 2.09, 8.44]], "Si": [[10.11, 9.69, 10.18], [5.74, 4.46, 9.93], [9.54, 2.93, 0.27], [5.39, 11.04, 8.6], [7.05, 8.95, 9.93]], "Zr": [[1.14, 0.43, 8.34], [4.98, 7.33, 4.48], [1.44, 7.63, 8.76]]}}, "density": {"method": "The volume that VASP's r²SCAN+rVV10 gave after the learned potential's quench.", "known_error": "It was 4% from the measured density (root mean square) in 45 oxide glasses and dense films.", "g_per_cm3": 7.45}, "thermal_conductivity": {"method": "Calculated by the harmonic theory of Allen and Feldman, in r²SCAN+rVV10 without spin, by our plane-wave PAW DFT code. That relaxed the cell's atoms again at its volume, to 0.003 eV/Å, and found its force constants by perturbation theory, at 500 eV and Γ. They were interpolated to 4×4×4 wavevectors, with the long-ranged forces of the Born charges. A mode's diffusivity sums its couplings to the others by the heat flux, and we gave that sum's delta function a Gaussian's standard deviation of 1.2 meV, which is four spacings of the lower half of the modes. The modes have Bose–Einstein statistics, and the structure is frozen at every temperature. Anharmonicity, the long free paths of sound waves, any electrons' heat and a film's interfaces are left out.", "known_error": "It usually reads low, and it failed its check on films. For about 55 bulk oxide glasses at room temperature, it gave a median 0.8 of the measured value, and 0.65 to 1.1 for eight in ten. About a quarter of those were measured as diffusivities, which we multiplied by our own heat capacities. For 19 oxide and nitride films the median was 0.8 too, but that range was 0.5 to 1.6, and it predicted the changes between one laboratory's films no better than assuming none. In–Zn and In–Ga–Zn oxides read 0.45 to 0.75, and no oxide of Hf or Zr could be checked. Other temperatures are nearly unchecked, and the cold values can be much lower still, as Si₃N₄'s was at 100 K.", "at_300_k_w_per_m_k": 0.619, "along_x_y_and_z_at_300_k_w_per_m_k": [0.621, 0.592, 0.645], "by_temperature_w_per_m_k": {"100 K": 0.324, "150 K": 0.43, "200 K": 0.511, "250 K": 0.573, "300 K": 0.619, "400 K": 0.68, "500 K": 0.714, "600 K": 0.736}}, "dielectric_response": {"method": "Perturbation theory in r²SCAN+rVV10 by our DFT code, on a shifted 2×2×2 mesh, with the ions' part from the harmonic modes at Γ. One soft mode can dominate that part in a cell.", "known_error": "These weren't themselves checked against measurements. In 356 oxide cells both constants were a median 2% above those of a method in VASP, whose static constant erred by about 25% against measured oxides. That one was 1.6 to 1.8 times too high for five of nine films with much La or Zr, and only 0.4 to 0.6 of the four highest measured constants, those of Nb₂O₅, SrTa₂O₆, LaLuO₃ and a bismuth borate.", "electronic_dielectric_constant": 4.23, "static_dielectric_constant": 14.2, "mean_born_charges_e": {"Hf": 4.57, "N": -2.91, "O": -2.37, "Si": 3.76, "Zr": 4.86}}, "run_times": ["r²SCAN+rVV10 relaxation, perturbation theory with a field and Allen–Feldman sums in our DFT code (98 atoms): 810 s on 16 vCPUs (AMD EPYC)."]}